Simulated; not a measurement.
{"formula": "Tl3HSe2O8", "space_group": "C2/m", "property": "band gap", "method": {"name": "HSE06, without phonons or spin–orbit coupling, but for the values that name the coupling", "program": "dft", "known_error": "In our tests on 56 compounds of Tl, Pb or Bi, HSE06 without spin–orbit coupling missed the measured gap by 0.5 eV on average, and was usually too wide."}, "notes": ["HSE06's band edges were sought on its k-mesh, at points where the ground state's bands lie at or near their edges, and where its own levels pointed to a narrower gap. So a place that symmetry doesn't fix is usually taken from those bands, and is only rough.", "The change that spin–orbit coupling makes to the gap is from HSE06 made self-consistent with it.", "In our tests on 16 gaps under 4 eV, HSE06 with the coupling was 0.2 eV narrower than measured on average, and it can be 1 eV narrower in an ionic crystal.", "Coordinates of k are in the reciprocal axes of the conventional cell."], "values": {"band_gap_eV": 4.95, "gap_type": "indirect, but nearly direct", "valence_top_at": "zone-boundary point k = (0.5, 0.5, −0.5)", "conduction_bottom_at": "near k = (0.79, 0.01, 0)", "least_direct_gap_eV": 4.98, "least_direct_gap_at": "near k = (1, 0.28, 0)", "band_gap_with_spin_orbit_eV": 4.76, "gap_type_with_spin_orbit": "indirect", "least_direct_gap_with_spin_orbit_eV": 4.79}, "structure": {"cell": {"a": 10.37, "b": 6.005, "c": 8.202, "beta": 112.78}, "sites": [["Tl", "2a", 0, 0, 0], ["Tl", "4i", 0.1947, 0, 0.6011], ["H", "2b", 0, 0.5, 0], ["Se", "4i", 0.4244, 0, 0.2357], ["O", "4i", 0.2768, 0, 0.2635], ["O", "4i", 0.3877, 0, 0.0144], ["O", "8j", 0.0164, 0.2733, 0.3136]], "relaxed_in": "r²SCAN", "starting_structure": "a calculated one, made by putting other elements into a structure from the Materials Project or the Crystallography Open Database and relaxing it with the learned potential PET-OMat"}, "ground_state": {"method": "r²SCAN", "program": "dft", "energy_above_hull_meV_per_atom": 9, "band_gap_eV": 4.13, "band_gap_with_spin_orbit_eV": 3.97, "magnetic_order": "none"}, "run_times": {"this_property": ["HSE06 single point with band energies, 2 runs (14 atoms): 11 s (18 k-points, bands at 4 k-points) and 18 s (30 k-points, bands at 9 k-points) on 16 vCPUs (Intel Xeon).", "HSE06 single point with band energies (14 atoms, 30 k-points, bands at 2 k-points): 58 s on 16 vCPUs (Intel Xeon).", "HSE06+SOC single point with band energies (14 atoms, 18 k-points, bands at 4 k-points): 2.7 min on 16 vCPUs (Intel Xeon).", "Together these used 67 vCPU-minutes."]}}